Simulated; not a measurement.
{"formula": "BaPdPuO6", "space_group": "P-31c", "property": "Bader charges", "method": {"name": "r²SCAN, with Bader's analysis of the density", "program": "our DFT code", "known_error": "In our tests on over 100 crystals, our DFT code's and VASP's mean charges of an element differed by 0.01 e in the median, and by about 0.3 e at most, in perchlorates, where our DFT code's match a calculation with all the electrons."}, "notes": ["A Bader charge is not an oxidation state: in a salt it's usually smaller, and in an alloy it also counts how the atoms share the space.", "Our own script averages the atoms' charges, and gives any maximum of the density on a bond between two like atoms of a non-metal or metalloid to those atoms.", "The values leave out spin–orbit coupling.", "The remaining notes are on the crystal's structure and ground state.", "A partly filled 5f shell has several states in r²SCAN, and a calculation can end in one that is up to 0.1 eV per atom above the lowest, with another gap and another ranking of the magnetic orders.", "r²SCAN puts the filled 5f levels of plutonium too high and the empty ones too low, so the real gap may be much wider than r²SCAN's, as it was by 1.5 to 2 eV in our tests of three dioxides.", "With spin–orbit coupling a gap in r²SCAN is usually too narrow, so it needn't be nearer the real one than the gap without.", "r²SCAN can choose the wrong magnetic order, or give one to a crystal that really has none."], "caution": "The crystal's structure or ground state is in some doubt; see the notes after the results.", "values": {"mean_charges_e": {"Ba": 1.7, "Pd": 1.48, "Pu": 2.64, "O": -0.97}, "mean_basin_volumes_Å3": {"Ba": 26.3, "Pd": 11.2, "Pu": 14.0, "O": 15.5}}, "structure": {"cell": {"a": 5.34, "c": 11.795}, "sites": [["Ba", "2b", 0, 0, 0], ["Pd", "2c", "1/3", "2/3", 0.25], ["Pu", "2d", "2/3", "1/3", 0.25], ["O", "12i", -0.0074, 0.3632, 0.6544]], "relaxed_in": "r²SCAN", "starting_structure": "a calculated one from the Alexandria database"}, "ground_state": {"method": "r²SCAN", "program": "our DFT code", "energy_above_hull_meV_per_atom": 83, "magnetic_order": "antiferromagnetic", "kind_of_order_is_decided_in_this_method": false}, "notes_on_the_results": {"notes": ["The remaining notes are on the crystal's structure and ground state.", "The ground state's moments on plutonium are the spins alone, without the orbital moments that spin–orbit coupling brings. The real moments on plutonium, and their order, may be quite different, or they may vanish.", "The magnetic order is undecided, since the lowest states are too close to rank with confidence.", "The gap depends on the order: in r²SCAN and on the same k-points, another state, with a net moment of 2.0 μB per formula unit, has a gap that is 0.14 eV narrower.", "In its magnetic order, a distortion strains the crystal by up to 0.3% and shifts atoms by up to 0.05 Å, which is averaged out in the structure that is given.", "The ground state's band edges weren't searched for again with spin–orbit coupling, so its gap with that may be too wide."]}, "run_times": {"this_property": ["Our DFT code, r²SCAN single point with Bader charges (36 atoms, 72 k-points, spin-polarised): 1.9 min on 16 vCPUs (Intel Xeon)."]}}